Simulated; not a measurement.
{"formula": "Al2BiAs", "space_group": "I-42d", "property": "spin–orbit splittings at the band edges", "method": {"name": "r²SCAN with spin–orbit coupling", "program": "dft", "known_error": "In our tests on 11 semiconductors with no atom heavier than tellurium, r²SCAN's split-off energies were typically 5% under the measured ones (in Carrier and Wei, arXiv:cond-mat/0403409), while its gaps are usually too narrow, and its spin splittings have had only one test against measurement (Sakano et al., arXiv:1205.3005)."}, "notes": ["The bands, and so the gap, were made self-consistent with spin–orbit coupling, with no atom moved.", "The remaining notes are on the crystal's structure and ground state.", "Without spin–orbit coupling, the gap in r²SCAN+rVV10 of a compound of Pb, Bi or Po can be far wider than the real one, as it is in PbTe and Bi₂Te₃.", "With spin–orbit coupling a gap in r²SCAN+rVV10 is usually too narrow, so it needn't be nearer the real one than the gap without."], "values": {"r²SCAN_gap_without_the_coupling_eV": 1.22, "r²SCAN_gap_with_the_coupling_eV": 0.92, "valence_top_at": "Γ", "conduction_bottom_at": "Γ", "valence_split_off_energy_eV": 1.27, "valence_spin_splitting_meV": 0, "valence_spin_splitting_coefficient_α_eV_Å": 0.15, "conduction_spin_splitting_meV": 0, "conduction_spin_splitting_coefficient_α_eV_Å": "under 0.05"}, "structure": {"cell": {"a": 6.004, "c": 11.914}, "sites": [["Al", "8d", 0.2852, 0.25, 0.125], ["Bi", "4a", 0, 0, 0], ["As", "4b", 0, 0, 0.5]], "relaxed_in": "r²SCAN+rVV10", "starting_structure": "a calculated one from the Alexandria database"}, "ground_state": {"method": "r²SCAN+rVV10", "program": "dft", "energy_above_hull_meV_per_atom": 44, "magnetic_order": "none"}, "notes_on_the_results": {"notes": ["Without the coupling, the valence edge at Γ has three levels within 126 meV. With it, the second pair of levels there lies 88 meV lower than the first, and the third 1.32 eV lower. That fits one threefold level which the crystal field has split, with a split-off energy of 1.27 eV, though the levels' orbitals weren't examined.", "Without the coupling, the conduction edge isn't a threefold level that lies clear of the other bands, so it gets no split-off energy.", "Spins at the valence edge: the band's two branches lie within 1 meV of each other. Near Γ they part by 2αk, with a linear coefficient α of 0.15 eV Å across [0 0 1] and next to nothing along it. The spins turn the opposite way to k as k goes round the point, in Dresselhaus's pattern. Their component along any one axis makes up at most 50% of their squared length, with each direction of k weighted by its splitting squared. By the same measure, Rashba's pattern makes up 0%.", "Spins at the conduction edge: the band's two branches lie within 1 meV of each other. Near Γ they have no splitting that is linear in k, or one with a coefficient under 0.05 eV Å."]}, "run_times": {"this_property": ["r²SCAN single point, 2 runs (8 atoms): 6 s (75 k-points) and 10 s (200 k-points) on 4 vCPUs (Intel Xeon).", "r²SCAN single point with band energies, 3 runs (8 atoms, 75 k-points): from 7 s (bands at 6 k-points) to 11 s (bands at 49 k-points) on 4 vCPUs (Intel Xeon), summing to 27 s.", "r²SCAN+SOC single point with band energies (8 atoms, 75 k-points, with a search for the band edges over many further k-points): 18 s on 16 vCPUs (AMD EPYC).", "Together these used 7.7 vCPU-minutes."]}}